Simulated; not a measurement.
{"formula": "TlPdUSe3", "space_group": "Cmcm", "property": "magnetic ground state among collinear orders", "method": {"name": "r²SCAN+rVV10", "program": "dft", "known_error": "On compounds of Ce, Yb and the actinides in our tests, it told rightly whether a magnet has a net moment or is an antiferromagnet in 29 of 41, and gave moments to 30 of 43 that have no magnetic order. Its competing phases and elements may have used any of our builds. Put on one zero, their energies agreed within 0.13 meV per atom in nine of ten, but about one magnetic run in fifty ended in another state."}, "notes": ["The moments are spins alone, and a site's is that within a sphere whose radius is about 0.4 of its atom's shortest bond.", "The values with spin–orbit coupling rest on a further run, with no atom moved and the spins started along c. All the others leave it out. A small change in an actinide's spin doesn't show that the coupling matters little.", "A partly filled 5f shell has several states in r²SCAN, and a calculation can end in one that is up to 0.1 eV per atom above the lowest, with another gap and another ranking of the magnetic orders.", "The moments on uranium are the spins alone, without the orbital moment, which opposes the spin and is usually as large or larger. The real moments on uranium, and their order, may be quite different, or they may vanish.", "The fillings of the 5f orbitals in these states weren't compared, so some of the difference between them may not be a coupling of the spins.", "r²SCAN puts the filled 5f levels of uranium too high and the empty ones too low, so the real gap may be much wider than r²SCAN's."], "caution": "Some of these results are doubtful; see the notes after them.", "values": {"magnetic_order": "antiferromagnetic", "kind_of_order_is_decided_in_this_method": true, "net_moment_μB_per_formula_unit": 0.0, "site_moments_μB": {"U": [1.68, -1.68]}, "with_spin_orbit": {"sizes_of_spin_moments_μB": {"U": 1.5}}, "without_it_on_the_same_k_points": {"sizes_of_spin_moments_μB": {"U": 1.69}}, "list_of_orders_from_another_structure_or_filling": [{"order": "the ground state's order (spins opposed in all of the U–U pairs at 4.08 Å, all at 5.33 Å and half at 7.23 Å)", "energy_meV_per_magnetic_atom": -49}, {"order": "spins opposed in all of the U–U pairs at 4.08 Å, none at 5.33 Å and half at 7.23 Å", "energy_meV_per_magnetic_atom": -15.7}, {"order": "spins opposed in none of the U–U pairs at 4.08 Å, none at 5.33 Å and all at 7.23 Å", "energy_meV_per_magnetic_atom": -3.8}, {"order": "parallel spins", "energy_meV_per_magnetic_atom": 0}]}, "structure": {"cell": {"a": 4.078, "b": 13.864, "c": 10.663}, "sites": [["Tl", "4c", 0, 0.2451, 0.25], ["Pd", "4c", 0, 0.5584, 0.25], ["U", "4a", 0, 0, 0], ["Se", "4c", 0, 0.9425, 0.25], ["Se", "8f", 0, 0.3638, 0.5364]], "relaxed_in": "r²SCAN+rVV10", "starting_structure": "a calculated one from the Open Quantum Materials Database"}, "ground_state": {"method": "r²SCAN+rVV10", "program": "dft", "energy_above_hull_meV_per_atom": 0}, "notes_on_the_results": {"notes": ["By their coarse meshes of k-points, the list's energies can be several meV off.", "The runs in the list of orders had another structure, spin state or filling of the orbitals than the ground state, so their energies don't measure the coupling of its spins.", "Spins are opposed in all of the U–U pairs at 4.08 Å and in all at 5.33 Å. The spins form alternating (112) layers, 3.2 Å apart. The pairs that Se bridges at over 140° are U–Se–U at 5.33 Å (147°), all opposed.", "This is the lowest state found from 16 collinear starts. The list's distances and energies, per U, are from rougher runs with fewer k-points, on one structure close to the final one. With the two compared states relaxed and with the full k-points, this state lies 46 meV per U below parallel spins. The list leaves out further states, from +48 up. In the list, the states at −3.8 and 0 are metals.", "Parallel spins gain 45 meV per U by a distortion that changes the crystal's symmetry, to which an opposed order led, and the comparison allows for that. Much of that gain may come from another filling of the f orbitals, and not from the atoms' moves.", "The ground state's band edges weren't searched for again with spin–orbit coupling, so its gap with that may be too wide."]}}